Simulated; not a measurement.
{"formula": "Sc2MnGe2", "space_group": "P4/mbm", "property": "orbital make-up of the electronic states", "method": {"name": "r²SCAN, with Löwdin's projections of the states", "program": "our DFT code", "known_error": "In our tests on 61 crystals, our DFT code and VASP agreed within 0.05 eV on a centre and 1 point on a share nine times in ten, but another choice of orbitals often changes a share by 10 to 60% of itself, and typically moves a centre by 0.1 eV, or by 0.3 for an early metal's d and 0.7 for a metal's p."}, "notes": ["Our DFT code projects the states on free atoms' orbitals, made orthogonal by Löwdin's method, and our own script averages over energy, so counts and shares are approximate.", "A shell's centre is the mean energy of the middle 80% of its filled states, over all its element's atoms, and its marks are the means around their 10% and 90% points. Its count includes its share of the bonds, so a formally empty shell has one too.", "Energies are from the Fermi level, and states are counted down to −12 eV, or −17 for Sc 3d, Ge 4s and Ge 4p. A shell may have gaps between its marks, so its centre is a mean and needn't be a level. Weight in a distant band can pull a mark far out, and the centre too.", "Densities of states are of both spins, and are converged to about 5%, except beside narrow peaks and in dips. Those at the Fermi level are averaged over about 0.1 eV, so beside a steep edge they take in its tail.", "The rest of the states lies in shells that aren't named, such as most elements' outer s, or in no orbital, as between the atoms. Most metals' empty p shells aren't projected on, so their neighbours' counts and shares take in part of that weight.", "The d shell of Sc is wide enough to take in part of the neighbours' states, so its weight in the filled states and at the Fermi level can be too high.", "The remaining notes are on the crystal's structure and ground state.", "r²SCAN can give a metal moments that are too large, or that the real one lacks, and can choose the wrong order."], "structure": {"cell": {"a": 6.706, "c": 4.038}, "sites": [["Sc", "4g", 0.1718, 0.6718, 0], ["Mn", "2b", 0, 0, 0.5], ["Ge", "4h", 0.3654, 0.8654, 0.5]], "relaxed_in": "r²SCAN", "starting_structure": "a calculated one from the Alexandria database"}, "values": {"filled_shells": {"Sc 3d": {"electrons_per_atom": 1.9, "centre_eV": -1.92, "lower_mark_eV": -6.1, "upper_mark_eV": -0.3}, "Mn 3d": {"electrons_per_atom": 5.5, "centre_eV": -3.02, "lower_mark_eV": -4.1, "upper_mark_eV": -1.0}, "Ge 4s": {"electrons_per_atom": 1.4, "centre_eV": -9.07, "lower_mark_eV": -10.8, "upper_mark_eV": -5.5}, "Ge 4p": {"electrons_per_atom": 3.3, "centre_eV": -3.05, "lower_mark_eV": -5.8, "upper_mark_eV": -1.2}}, "states_at_the_fermi_level_per_eV_per_atom": 0.41, "mean_states_per_eV_per_atom_in_ranges_from_the_fermi_level": {"−1.5 to 0 eV": 0.5, "−0.3 to 0 eV": 0.56, "0 to 0.3 eV": 0.41, "0 to 1.5 eV": 0.59}, "shares_at_the_fermi_level_percent": {"Sc 3d": 54, "Mn 3d": 19, "Ge 4p": 17, "Ge 4s": 1, "the rest": 9}, "states_at_the_fermi_level_per_eV_per_atom_of_its_element": {"Sc 3d": 0.56, "Mn 3d": 0.38, "Ge 4s": 0.014, "Ge 4p": 0.17}}, "ground_state": {"method": "r²SCAN", "program": "our DFT code", "energy_above_hull_meV_per_atom": 25, "magnetic_order": "antiferromagnetic"}, "notes_on_the_results": {"notes": ["Within 1.5 eV of the Fermi level the density of states, per eV and atom and averaged over about 0.1 eV, is highest (1.11) at +0.60 eV. It stays above half of that from +0.38 to +0.78 eV. Within 1.5 eV of the Fermi level it is lowest (0.26) at −1.40 eV."]}, "run_times": {"this_property": ["Our DFT code, r²SCAN single point with density of states (10 atoms, 324 k-points, 1,600-point k-mesh for the density of states, spin-polarised): 44 s on 16 vCPUs (AMD EPYC)."]}}